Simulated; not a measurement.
{"formula": "TaVF6", "space_group": "R-3m", "property": "electronic permittivity and Born charges", "method": {"name": "HSE06 perturbation theory, with the ions held, on the structure from r²SCAN+U (U = 1 eV on V), in its magnetic order", "program": "dft", "known_error": "In our tests of HSE06 on 15 magnetic insulators, beside four in which it gave no value or didn't finish, the electronic permittivity was typically 6% from the measured one, and no crystal's mean error was much over 10%, except in two compounds of Eu, whose values were 20 and 51% too high, but no tested crystal had a moment on a 4d or 5d metal."}, "notes": ["The indices and the reflectance, at normal incidence, hold well below the gap and above the vibrations, and the polarisability is by Clausius and Mossotti's relation. A single permittivity is a mean over directions, and the single index and the reflectance follow from the mean electronic permittivity. The principal indices are listed lowest first, and the birefringence is their spread.", "Tensors have x along a and y in the plane of a and b, and a Born tensor is that of the atom at its site's listed position, with a row for each direction of the field.", "The values leave out spin–orbit coupling.", "The remaining notes are on the crystal's structure and ground state.", "With spin–orbit coupling a gap in r²SCAN+U is usually too narrow, so it needn't be nearer the real one than the gap without.", "The magnetic orders were compared without spin–orbit coupling, which is strong on Ta, and can change which is lowest.", "r²SCAN+U can choose the wrong magnetic order, or give one to a crystal that really has none."], "caution": "Some of these results are doubtful; see the notes after them.", "values": {"electronic_permittivity": 2.28, "refractive_index": 1.51, "principal_refractive_indices": [1.505, 1.514, 1.514], "birefringence": 0.008, "reflectance_below_the_gap": 0.041, "electronic_polarisability_Å3_per_formula_unit": 9.39, "electronic_permittivity_tensor": [[2.29, 0, 0], [0, 2.29, 0], [0, 0, 2.27]], "born_charges_e": [{"site": "Ta", "mean": 4.62, "tensor": [[4.95, 0, 0], [0, 4.95, 0], [0, 0, 3.95]]}, {"site": "V", "mean": 2.32, "tensor": [[2.34, 0, 0], [0, 2.34, 0], [0, 0, 2.29]]}, {"site": "F", "mean": -1.16, "tensor": [[-1.53, 0.55, -0.71], [0.55, -0.9, 0.41], [-0.86, 0.5, -1.04]]}]}, "structure": {"cell": {"a": 5.892, "c": 13.105}, "sites": [["Ta", "3a", 0, 0, 0], ["V", "3b", 0, 0, 0.5], ["F", "18h", 0.1664, 0.8336, 0.5896]], "relaxed_in": "r²SCAN+U (U = 1 eV on V)", "starting_structure": "a calculated one from the Alexandria database"}, "ground_state": {"method": "r²SCAN+U", "program": "dft", "energy_above_hull_meV_per_atom": 82, "magnetic_order": "ferrimagnetic"}, "notes_on_the_results": {"notes": ["Where the gap without exact exchange is narrow or closed, as it is here, HSE06's electronic permittivity can be far off.", "The structure's stability wasn't tested in HSE06. In r²SCAN+U a vibration at Γ is imaginary, at 30i cm⁻¹.", "The remaining notes are on the crystal's structure and ground state.", "Another structure of this formula, one built by analogy with a form of NbVF₆, in space group P-1, lies 7 meV per atom below the crystal.", "The crystal has moments on Ta, which has no U, and in our tests on such compounds the gap in r²SCAN+U was typically a third of HSE06's."]}, "run_times": {"this_property": ["HSE06 single point (8 atoms, 4×4×4 k-mesh, spin-polarised): 16 s on 16 vCPUs (Intel Xeon).", "HSE06 DFPT permittivity and Born charges with their ground state (8 atoms, 4×4×4 k-mesh, further k-points of its own for the field's response, spin-polarised): 80 s on 32 vCPUs (AMD EPYC).", "Together these used 47 vCPU-minutes."]}}